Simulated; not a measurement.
{"formula": "Tl2Mn2Br7", "space_group": "P-1", "property": "Bader charges", "method": {"name": "r²SCAN+U+rVV10 (U = 1.7 eV on Mn), with Bader's analysis of the density", "program": "our DFT code", "known_error": "In our tests on over 100 crystals, our DFT code's and VASP's mean charges of an element differed by 0.01 e in the median, and by about 0.3 e at most, in perchlorates, where our DFT code's match a calculation with all the electrons."}, "notes": ["Sites are numbered by element in the order of the structure's list, and are given only where an element's atoms differ by 0.05 e or more.", "A Bader charge is not an oxidation state: in a salt it's usually smaller, and in an alloy it also counts how the atoms share the space.", "Our own script averages the atoms' charges, and gives any maximum of the density on a bond between two like atoms of a non-metal or metalloid to those atoms.", "The values leave out spin–orbit coupling.", "The remaining notes are on the crystal's structure and ground state.", "In our tests on five chlorides and bromides, the gap in r²SCAN with a U was up to 1.5 eV too narrow.", "r²SCAN+U+rVV10 can choose the wrong magnetic order, or give one to a crystal that really has none."], "caution": "The crystal's structure or ground state is in some doubt; see the notes after the results.", "values": {"mean_charges_e": {"Tl": 0.8, "Mn": 1.34, "Br": -0.61}, "charges_of_unlike_sites_e": {"Tl1": 0.87, "Tl2": 0.74, "Br1": -0.7, "Br2": -0.53, "Br3": -0.69, "Br4": -0.65, "Br5": -0.59, "Br6": -0.54, "Br7": -0.57}, "mean_basin_volumes_Å3": {"Tl": 29.8, "Mn": 12.9, "Br": 35.8}}, "structure": {"cell": {"a": 5.54, "b": 9.053, "c": 13.543, "alpha": 97.43, "beta": 90.18, "gamma": 90.08}, "sites": [["Tl", "2i", 0.2448, 0.0117, 0.1647], ["Tl", "2i", 0.2498, 0.4158, 0.6654], ["Mn", "2i", 0.2499, 0.4342, 0.0899], ["Mn", "2i", 0.2524, 0.8845, 0.5609], ["Br", "2i", 0.2492, 0.0944, 0.4504], ["Br", "2i", 0.2491, 0.1631, 0.9918], ["Br", "2i", 0.2499, 0.5568, 0.9211], ["Br", "2i", 0.2504, 0.6263, 0.4809], ["Br", "2i", 0.2506, 0.3389, 0.26], ["Br", "2i", 0.2514, 0.7014, 0.1964], ["Br", "2i", 0.2518, 0.9791, 0.7435]], "relaxed_in": "r²SCAN+U+rVV10 (U = 1.7 eV on Mn)", "starting_structure": "a calculated one from the Alexandria database"}, "ground_state": {"method": "r²SCAN+U+rVV10", "program": "our DFT code", "energy_above_hull_meV_per_atom": 86, "magnetic_order": "antiferromagnetic"}, "notes_on_the_results": {"notes": ["The remaining notes are on the crystal's structure and ground state.", "The crystal's relaxation began in space group C2/m with 11 atoms in the primitive cell, and didn't keep that symmetry.", "Against the structure on which the magnetic orders were first compared, the lowest one's relaxation shifts atoms by up to 3.99 Å.", "The ground state's band edges weren't searched for again with spin–orbit coupling, so its gap with that may be too wide."]}, "run_times": {"this_property": ["Our DFT code, r²SCAN+U+rVV10 single point with Bader charges (44 atoms, 72 k-points, spin-polarised): 4.5 min on 32 vCPUs (Intel Xeon)."]}}